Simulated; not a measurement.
{"molecule": "MoO2Cl2(thf)", "what": "How dichlorodioxo(tetrahydrofuran)molybdenum ionises, takes up an electron and breaks into ions, in the gas", "formula": "C4H8Cl2MoO3", "ligands": {"thf": "tetrahydrofuran"}, "about": "Each species is calculated as one molecule in vacuum, in its lowest form found. Molecules are chosen to fill series, and some have never been made.", "series": ["The ions of MoO2Cl2L (L neutral), in the gas", "Ions by the loss of O from MoO2Cl2L (L neutral), in the gas", "Ions by the loss of Cl from MoO2Cl2L (L neutral), in the gas", "Ions by the loss of L from MoO2Cl2L (L neutral), in the gas"], "method": {"program": "PySCF 2.15.1, with density fitting. Our own code converges most of its orbitals, by direct minimisation, moves the atoms, and does some of its sums in a faster order.", "structures": "Relaxed in ωB97X-D3(BJ) and def2-TZVP (def2-SVP on C and H past 12 atoms), with core potentials beyond Kr, and with diffuse s and p functions for an anion. Differences of its forces gave the harmonic vibrations. Hirshfeld's charges and spins rest on spherical, spin-restricted Hartree–Fock atoms in their ground configurations, with fractional fillings.", "search": "A neutral's shapes, conformers and spins were searched with the learned potential OrbMol-v2, and then with DFT. Each ion was relaxed in its likely spins, first in def2-SVP, from the neutral's structure, from forms that the potential proposed and, with up to 8 atoms, from stretched and bent ones. It's the lowest form that any start reached, even if its bonds changed. Other isomers weren't searched for, and may lie lower. For MoO2Cl2(thf)⁻ and MoOCl2(thf)⁻, a low form with other bonds that the search had passed over was then tried in ωB97M-V. Whatever its spin, such a further form is given only if, with the shared terms, it's over 0.05 eV below the first in ωB97M-V, and below it in another functional too.", "energies": "Differences of single points on those structures, with all electrons and scalar relativity (X2C), in x2c-TZVPPall with diffuse s, p and d functions (on H, x2c-TZVPall with a diffuse s). Each electronic state is the lowest found in ωB97X-D3(BJ), and the other methods start from it. Open shells are unrestricted, and so is a singlet where that was found to lower it. The main method is ωB97M-V, whose VV10 term is added after convergence, and B2GP-PLYP is a double hybrid. Each species has the spin that is lowest in ωB97M-V, unless all three other functionals put another lower. PBE0, and r²SCAN more so, tend to spread a hole or an extra electron too widely, which makes such ions too stable. An anion counts only if it holds its electron, in ωB97M-V and at its own structure, since the energy of one that doesn't depends on the basis.", "shared_terms": "Every method's value includes the same spin–orbit shift, from two-component X2C with Boettger's screening, in a split-valence basis, with 30% exact and 70% non-collinear Slater exchange, whose spin part is scaled where a transition metal's spin would otherwise change. In tests that scaling itself lowered a state by up to 0.14 eV (2% of an ionisation energy), and which states had it isn't recorded. The shift can also miss much of a degenerate level's lowering, which matters most in small radicals of heavy metals. Adiabatic values and thresholds are for 0 K, with the same unscaled zero-point energies. Vertical ones have none. An affinity is positive where the anion lies below the neutral.", "neutrals_whose_search_was_refined_in_PBE0-D3(BJ)_in_dft": ["MoO2Cl2(thf)", "MoO2Cl2", "THF"]}, "checks_against_measurements": ["On 24 measured vertical ionisation energies of transition metals' compounds (d⁰ and d¹⁰ halides and oxides, metallocenes and two carbonyls), ωB97M-V is off by a mean of 0.22 eV (2.3%), which passes the limit of 5% that was set beforehand, as do its trends. It had no case like this one, so this counts as unchecked.", "On 23 measured adiabatic ionisation energies of transition metals' compounds (small oxides, carbonyls, Cp compounds and three monofluorides), ωB97M-V is off by a mean of 0.22 eV (2.9%), which passes the limit of 5% that was set beforehand, as do its trends. It had no case like this one, so this counts as unchecked.", "On 36 measured adiabatic electron affinities of transition metals' compounds (mostly oxides and carbonyls, with only two halides), ωB97M-V is off by a mean of 0.20 eV (9.8%), which passes the limit of 12% that was set beforehand, as do its trends. It had no case like this one, so this counts as unchecked.", "On 14 measured vertical detachment energies (two thirds of them of metal halides' closed-shell anions), ωB97M-V is off by a mean of 0.13 eV (2.7%), but that is too few to judge. It gave no value for 1 more. Its mean signed error is -2.0%, and its largest is 0.22 eV. Its differences between related molecules are 17% off, and 5 of the 5 that are clearly not zero have the right sign. The other methods' mean errors are PBE0-D3(BJ) 11.1% on 14, r²SCAN-D4 15.0% on 14, B2GP-PLYP-D3(BJ) 5.4% on 14, CCSD(T) 1.2% on 14.", "On 16 measured thresholds of dissociative ionisation (of halomethanes, three hydrides and three carbonyls), ωB97M-V is off by a mean of 0.25 eV (2.1%), which passes the limit of 3% that was set beforehand, as do its trends. It had no case like this one, so this counts as unchecked.", "Vertical affinities and the other thresholds have no check of their own."], "check_of_the_search": "120 of these molecules, of up to 25 atoms, were drawn at random and calculated again from other starts, with twice the search. Of 63 main-group ones, 59 kept their ionisation energies and adiabatic affinity within 0.05 eV (about 0.5% of an ionisation energy), and in 1 a value changed by over 0.2 eV or only one search found the ion. Of 57 with a transition metal, 54 kept their ionisation energies and adiabatic affinity within 0.05 eV (about 0.5% of an ionisation energy), and in none a value changed by over 0.2 eV or only one search found the ion.", "check_in_a_second_code": "Psi4 1.11 repeated ωB97M-V's single points for 56 small molecules drawn at random, from its own first guess and with no search for the electronic state. Of 99 adiabatic ionisation energies and affinities, 88 agree within 0.02 eV (about 0.2% of an ionisation energy, or 1% of an affinity), and 9 differ by over 0.1 eV. In 8 of those Psi4's total energies are the higher, as they would be if it stopped in a higher state. The median difference is 0.3 meV. ", "doubts": ["Some of these results are doubtful; see the notes after them."], "ionisation": {"vertical_ionisation_energy": {"eV": {"ωB97M-V": 10.75, "PBE0-D3(BJ)": 10.38, "r²SCAN-D4": 10.0, "B2GP-PLYP-D3(BJ)": 10.76}, "agreement": "They agree on its sign, and span 0.76 eV (7% of ωB97M-V's).", "of_which_eV": {"spin–orbit": 0.0}}, "adiabatic_ionisation_energy": {"the_ion_is": "loosely held pieces", "eV": {"ωB97M-V": 9.38, "PBE0-D3(BJ)": 9.06, "r²SCAN-D4": 8.9, "B2GP-PLYP-D3(BJ)": 9.52}, "agreement": "They agree on its sign, and span 0.62 eV (7% of ωB97M-V's).", "of_which_eV": {"zero-point": -0.13, "spin–orbit": 0.0}}, "the_ion's_relaxation_from_the_neutral's_structure_in_ωB97M-V_eV": -1.25, "the_orbital_that_is_emptied_in_ωB97M-V": {"percent_on": {"O 2p": 61, "H 1s": 16, "C 2p": 10, "Cl 3p": 10}, "rms_radius_Å": 1.8, "without_that_electron_it_is_a": "doublet"}, "notes": ["MoO2Cl2(thf)⁺ has 1 stretched or broken Mo–O bond (3.98 Å). Without the long bond, its pieces are MoO2Cl2 (Hirshfeld charge +0.12) and C4H8O (Hirshfeld charge +0.88).", "A spectrum is unlikely to show the adiabatic value, since that form is so unlike the neutral, and a barrier may lie between them.", "In the search's def2-SVP, the lowest form with the neutral's bonds is a doublet 0.2 eV higher, which may not be a minimum."]}, "attachment": {"vertical_electron_affinity": {"eV": {"ωB97M-V": 1.36, "PBE0-D3(BJ)": 1.21, "r²SCAN-D4": 0.97, "B2GP-PLYP-D3(BJ)": 0.84}, "agreement": "They agree on its sign, and span 0.52 eV (38% of ωB97M-V's).", "of_which_eV": {"spin–orbit": 0.01}}, "adiabatic_electron_affinity": {"the_ion_is": "loosely held pieces", "eV": {"ωB97M-V": 2.54, "PBE0-D3(BJ)": 2.41, "r²SCAN-D4": 2.19, "B2GP-PLYP-D3(BJ)": 2.06}, "agreement": "They agree on its sign, and span 0.48 eV (19% of ωB97M-V's).", "of_which_eV": {"zero-point": 0.07, "spin–orbit": 0.0}}, "anion's_vertical_detachment_energy": {"the_ion_is": "loosely held pieces", "eV": {"ωB97M-V": 3.54, "PBE0-D3(BJ)": 3.33, "r²SCAN-D4": 3.02, "B2GP-PLYP-D3(BJ)": 2.94}, "agreement": "They agree on its sign, and span 0.60 eV (17% of ωB97M-V's).", "of_which_eV": {"spin–orbit": 0.0}}, "the_ion's_relaxation_from_the_neutral's_structure_in_ωB97M-V_eV": -1.11, "the_extra_electron's_orbital_in_the_relaxed_anion_in_ωB97M-V": {"percent_on": {"Mo 4d": 60, "Cl 3p": 17, "O 2p": 16, "beyond the free atoms' filled and partly filled shells": 5}, "rms_radius_Å": 1.6, "without_that_electron_it_is_a": "singlet"}, "notes": ["MoO2Cl2(thf)⁻ has 1 stretched or broken Mo–O bond (5.15 Å). Without the long bond, its pieces are MoO2Cl2 (Hirshfeld charge -0.86) and C4H8O (Hirshfeld charge -0.14).", "A spectrum is unlikely to show the adiabatic value, since that form is so unlike the neutral, and a barrier may lie between them.", "In ωB97M-V a doublet form of MoO2Cl2(thf)⁻ with the neutral's bonds lies 0.16 eV higher at 0 K, and gives an affinity of 2.38 eV."]}, "breaking": {"a_threshold_is": "The least energy that an electron has to bring, for two parts at rest in their lowest forms. An ion can appear later than that, since no barrier or rate of breaking is calculated, and attachment happens only at the molecule's resonances, which aren't calculated either. A negative threshold means that the step gives out energy. To break a bond into neutrals or an ion pair, an electron usually has to excite the molecule first, which can take several eV more than the energy given. Only the breaks that are listed were calculated, and another, such as one within a ligand or the loss of H2 or HX, may need less.", "breaks": [{"parts": [{"species": "MoOCl2(thf)", "name": "dichlorooxo(tetrahydrofuran)molybdenum", "spins": {"MoOCl2(thf)": "triplet", "MoOCl2(thf)⁺": "doublet", "MoOCl2(thf)⁻": "doublet"}, "in_ωB97M-V_eV": {"adiabatic ionisation energy": 7.29, "adiabatic electron affinity, to MoOCl2(thf)⁻ (as loosely held pieces)": 1.44}, "notes": ["MoOCl2(thf)⁻ has 1 stretched or broken Mo–O bond (5.12 Å). Without the long bond, its pieces are MoOCl2 (Hirshfeld charge -0.88) and C4H8O (Hirshfeld charge -0.12).", "In the search's def2-SVP, the lowest form with the neutral's bonds is a doublet 0.1 eV higher, which may not be a minimum."]}, {"species": "O", "name": "oxygen atom", "spins": {"O": "triplet", "O⁺": "quartet", "O⁻": "doublet"}, "in_ωB97M-V_eV": {"adiabatic ionisation energy": 13.79, "adiabatic electron affinity": 1.47}}], "thresholds": [{"bond dissociation energy at 0 K": "MoO2Cl2(thf) → MoOCl2(thf) + O", "eV": {"ωB97M-V": 5.27, "PBE0-D3(BJ)": 5.38, "r²SCAN-D4": 5.96, "B2GP-PLYP-D3(BJ)": 5.97}, "agreement": "They agree on its sign, and span 0.70 eV (13% of ωB97M-V's).", "of_which_eV": {"zero-point": -0.12, "spin–orbit": 0.0}}, {"dissociative ionisation": "e⁻ + MoO2Cl2(thf) → MoOCl2(thf)⁺ + O + 2 e⁻", "eV": {"ωB97M-V": 12.56, "PBE0-D3(BJ)": 12.49, "r²SCAN-D4": 12.85, "B2GP-PLYP-D3(BJ)": 12.95}, "agreement": "They agree on its sign, and span 0.46 eV (4% of ωB97M-V's).", "of_which_eV": {"zero-point": -0.1, "spin–orbit": 0.0}, "dissociation_energy_of_MoO2Cl2(thf)⁺_into_these_in_ωB97M-V_eV": 3.18}, {"dissociative ionisation": "e⁻ + MoO2Cl2(thf) → MoOCl2(thf) + O⁺ + 2 e⁻", "eV": {"ωB97M-V": 19.05, "PBE0-D3(BJ)": 19.21, "r²SCAN-D4": 19.65, "B2GP-PLYP-D3(BJ)": 19.62}, "agreement": "They agree on its sign, and span 0.60 eV (3% of ωB97M-V's).", "of_which_eV": {"zero-point": -0.12, "spin–orbit": 0.0}, "dissociation_energy_of_MoO2Cl2(thf)⁺_into_these_in_ωB97M-V_eV": 9.67}, {"dissociative attachment": "e⁻ + MoO2Cl2(thf) → MoOCl2(thf)⁻ (as loosely held pieces) + O", "eV": {"ωB97M-V": 3.82, "PBE0-D3(BJ)": 4.1, "r²SCAN-D4": 4.71, "B2GP-PLYP-D3(BJ)": 4.68}, "agreement": "They agree on its sign, and span 0.89 eV (23% of ωB97M-V's).", "of_which_eV": {"zero-point": -0.16, "spin–orbit": -0.01}, "dissociation_energy_of_MoO2Cl2(thf)⁻_into_these_in_ωB97M-V_eV": 6.36}, {"dissociative attachment": "e⁻ + MoO2Cl2(thf) → MoOCl2(thf) + O⁻", "eV": {"ωB97M-V": 3.8, "PBE0-D3(BJ)": 4.02, "r²SCAN-D4": 4.47, "B2GP-PLYP-D3(BJ)": 4.6}, "agreement": "They agree on its sign, and span 0.80 eV (21% of ωB97M-V's).", "of_which_eV": {"zero-point": -0.12, "spin–orbit": 0.0}, "dissociation_energy_of_MoO2Cl2(thf)⁻_into_these_in_ωB97M-V_eV": 6.33}, {"ion pair": "e⁻ + MoO2Cl2(thf) → MoOCl2(thf)⁺ + O⁻ + e⁻", "eV": {"ωB97M-V": 11.09, "PBE0-D3(BJ)": 11.13, "r²SCAN-D4": 11.36, "B2GP-PLYP-D3(BJ)": 11.58}, "agreement": "They agree on its sign, and span 0.49 eV (4% of ωB97M-V's).", "of_which_eV": {"zero-point": -0.1, "spin–orbit": 0.0}}]}, {"parts": [{"species": "MoO2Cl(thf)", "name": "chlorodioxo(tetrahydrofuran)molybdenum", "spins": {"MoO2Cl(thf)": "doublet", "MoO2Cl(thf)⁺": "singlet", "MoO2Cl(thf)⁻": "triplet"}, "in_ωB97M-V_eV": {"adiabatic ionisation energy": 7.1, "adiabatic electron affinity, to MoO2Cl(thf)⁻ (as loosely held pieces)": 1.48}, "notes": ["MoO2Cl(thf)⁻ has 1 stretched or broken Mo–O bond (5.02 Å). Without the long bond, its pieces are MoO2Cl (Hirshfeld charge -0.88) and C4H8O (Hirshfeld charge -0.12).", "In the search's def2-SVP, the lowest form with the neutral's bonds is a triplet 0.1 eV higher, which may not be a minimum."]}, {"species": "Cl", "name": "chlorine atom", "spins": {"Cl": "doublet", "Cl⁺": "triplet", "Cl⁻": "singlet"}, "in_ωB97M-V_eV": {"adiabatic ionisation energy": 12.99, "adiabatic electron affinity": 3.59}}], "thresholds": [{"bond dissociation energy at 0 K": "MoO2Cl2(thf) → MoO2Cl(thf) + Cl", "eV": {"ωB97M-V": 3.26, "PBE0-D3(BJ)": 3.37, "r²SCAN-D4": 3.62, "B2GP-PLYP-D3(BJ)": 3.62}, "agreement": "They agree on its sign, and span 0.36 eV (11% of ωB97M-V's).", "of_which_eV": {"zero-point": -0.07, "spin–orbit": -0.04}}, {"dissociative ionisation": "e⁻ + MoO2Cl2(thf) → MoO2Cl(thf)⁺ + Cl + 2 e⁻", "eV": {"ωB97M-V": 10.36, "PBE0-D3(BJ)": 10.32, "r²SCAN-D4": 10.36, "B2GP-PLYP-D3(BJ)": 10.29}, "agreement": "They agree on its sign, and span 0.07 eV (1% of ωB97M-V's).", "of_which_eV": {"zero-point": -0.04, "spin–orbit": -0.04}, "dissociation_energy_of_MoO2Cl2(thf)⁺_into_these_in_ωB97M-V_eV": 0.98}, {"dissociative ionisation": "e⁻ + MoO2Cl2(thf) → MoO2Cl(thf) + Cl⁺ + 2 e⁻", "eV": {"ωB97M-V": 16.25, "PBE0-D3(BJ)": 16.34, "r²SCAN-D4": 16.65, "B2GP-PLYP-D3(BJ)": 16.5}, "agreement": "They agree on its sign, and span 0.40 eV (2% of ωB97M-V's).", "of_which_eV": {"zero-point": -0.07, "spin–orbit": -0.01}, "dissociation_energy_of_MoO2Cl2(thf)⁺_into_these_in_ωB97M-V_eV": 6.87}, {"dissociative attachment": "e⁻ + MoO2Cl2(thf) → MoO2Cl(thf)⁻ (as loosely held pieces) + Cl", "eV": {"ωB97M-V": 1.79, "PBE0-D3(BJ)": 1.92, "r²SCAN-D4": 2.25, "B2GP-PLYP-D3(BJ)": 2.4}, "agreement": "They agree on its sign, and span 0.61 eV (34% of ωB97M-V's).", "of_which_eV": {"zero-point": -0.12, "spin–orbit": -0.04}, "dissociation_energy_of_MoO2Cl2(thf)⁻_into_these_in_ωB97M-V_eV": 4.32}, {"dissociative attachment": "e⁻ + MoO2Cl2(thf) → MoO2Cl(thf) + Cl⁻", "eV": {"ωB97M-V": -0.32, "PBE0-D3(BJ)": -0.15, "r²SCAN-D4": 0.05, "B2GP-PLYP-D3(BJ)": 0.11}, "agreement": "They disagree on its sign, and span 0.43 eV (134% of ωB97M-V's).", "of_which_eV": {"zero-point": -0.07, "spin–orbit": 0.0}, "dissociation_energy_of_MoO2Cl2(thf)⁻_into_these_in_ωB97M-V_eV": 2.21}, {"ion pair": "e⁻ + MoO2Cl2(thf) → MoO2Cl(thf)⁺ + Cl⁻ + e⁻", "eV": {"ωB97M-V": 6.78, "PBE0-D3(BJ)": 6.8, "r²SCAN-D4": 6.79, "B2GP-PLYP-D3(BJ)": 6.78}, "agreement": "They agree on its sign, and span 0.02 eV (0% of ωB97M-V's).", "of_which_eV": {"zero-point": -0.04, "spin–orbit": 0.0}}]}, {"parts": [{"species": "MoO2Cl2", "name": "dichlorodioxomolybdenum", "spins": {"MoO2Cl2": "singlet", "MoO2Cl2⁺": "doublet", "MoO2Cl2⁻": "doublet"}, "in_ωB97M-V_eV": {"adiabatic ionisation energy": 11.66, "adiabatic electron affinity": 2.79}}, {"species": "THF", "name": "tetrahydrofuran", "spins": {"THF": "singlet", "THF⁺": "doublet"}, "in_ωB97M-V_eV": {"adiabatic ionisation energy": 9.22}, "notes": ["No form of THF⁻ was found that holds its electron and lies less than 1 eV above THF, in ωB97X-D3(BJ) and without zero-point energy."]}], "thresholds": [{"bond dissociation energy at 0 K": "MoO2Cl2(thf) → MoO2Cl2 + THF", "eV": {"ωB97M-V": 0.59, "PBE0-D3(BJ)": 0.52, "r²SCAN-D4": 0.53, "B2GP-PLYP-D3(BJ)": 0.65}, "agreement": "They agree on its sign, and span 0.13 eV (22% of ωB97M-V's).", "of_which_eV": {"zero-point": -0.07, "spin–orbit": 0.0}}, {"dissociative ionisation": "e⁻ + MoO2Cl2(thf) → MoO2Cl2⁺ + THF + 2 e⁻", "eV": {"ωB97M-V": 12.25, "PBE0-D3(BJ)": 11.99, "r²SCAN-D4": 11.9, "B2GP-PLYP-D3(BJ)": 12.61}, "agreement": "They agree on its sign, and span 0.71 eV (6% of ωB97M-V's).", "of_which_eV": {"zero-point": -0.1, "spin–orbit": 0.0}, "dissociation_energy_of_MoO2Cl2(thf)⁺_into_these_in_ωB97M-V_eV": 2.88}, {"dissociative ionisation": "e⁻ + MoO2Cl2(thf) → MoO2Cl2 + THF⁺ + 2 e⁻", "eV": {"ωB97M-V": 9.81, "PBE0-D3(BJ)": 9.57, "r²SCAN-D4": 9.45, "B2GP-PLYP-D3(BJ)": 9.98}, "agreement": "They agree on its sign, and span 0.53 eV (5% of ωB97M-V's).", "of_which_eV": {"zero-point": -0.16, "spin–orbit": 0.0}, "dissociation_energy_of_MoO2Cl2(thf)⁺_into_these_in_ωB97M-V_eV": 0.43}, {"dissociative attachment": "e⁻ + MoO2Cl2(thf) → MoO2Cl2⁻ + THF", "eV": {"ωB97M-V": -2.2, "PBE0-D3(BJ)": -2.08, "r²SCAN-D4": -1.88, "B2GP-PLYP-D3(BJ)": -1.72}, "agreement": "They agree on its sign, and span 0.48 eV (22% of ωB97M-V's).", "of_which_eV": {"zero-point": -0.1, "spin–orbit": 0.0}, "dissociation_energy_of_MoO2Cl2(thf)⁻_into_these_in_ωB97M-V_eV": 0.34}, {"ion pair": "e⁻ + MoO2Cl2(thf) → MoO2Cl2⁻ + THF⁺ + e⁻", "eV": {"ωB97M-V": 7.02, "PBE0-D3(BJ)": 6.98, "r²SCAN-D4": 7.04, "B2GP-PLYP-D3(BJ)": 7.6}, "agreement": "They agree on its sign, and span 0.62 eV (9% of ωB97M-V's).", "of_which_eV": {"zero-point": -0.19, "spin–orbit": 0.0}}]}], "notes": ["In ωB97M-V the lowest dissociative ionisation here is e⁻ + MoO2Cl2(thf) → MoO2Cl2 + THF⁺ + 2 e⁻, at 9.81 eV. It's the lowest in the other methods too.", "In ωB97M-V the lowest dissociative attachment here is e⁻ + MoO2Cl2(thf) → MoO2Cl2⁻ + THF, at -2.20 eV. It's the lowest in the other methods too."]}, "structures": [{"species": "MoO2Cl2(thf)", "spin": "singlet", "in_ωB97X-D3(BJ)": {"parts": [{"part": "Mo", "count": 1, "Hirshfeld_charge_e": 0.85}, {"part": "O", "count": 2, "distances_Å": {"Mo–O": 1.659}, "Hirshfeld_charge_e": -0.31}, {"part": "Cl", "count": 2, "distances_Å": {"Mo–Cl": 2.284}, "Hirshfeld_charge_e": -0.2}, {"part": "thf", "count": 1, "distances_Å": {"Mo–O": 2.381}, "Hirshfeld_charge_e": 0.16}], "angles_degrees": {"Cl–Mo–Cl": [125], "Cl–Mo–O": [78, 79, 98, 112, 114], "O–Mo–O": [83, 104, 173]}, "zero_point_energy_eV": 3.537, "atoms_Å": "Mo 0.000 0.000 0.000; O 0.407 -1.598 -0.188; O -0.591 0.082 1.548; Cl 1.800 1.382 0.257; Cl -1.928 0.547 -1.109; C 1.217 -0.503 -4.466; C 1.557 0.994 -4.283; C 0.810 1.383 -3.010; O 0.793 0.170 -2.239; C 0.498 -0.894 -3.167; H 2.129 -1.099 -4.610; H 0.567 -0.677 -5.336; H 2.638 1.132 -4.139; H 1.249 1.612 -5.139; H 1.303 2.153 -2.405; H -0.232 1.686 -3.215; H -0.596 -0.946 -3.298; H 0.851 -1.827 -2.709"}}, {"species": "MoO2Cl2(thf)⁺", "spin": "doublet", "⟨S²⟩_in_ωB97M-V": 0.75, "starts_relaxed": {"by the learned potential": 25, "by DFT": 3}, "in_ωB97X-D3(BJ)": {"parts": [{"part": "Mo", "count": 1, "Hirshfeld_charge_e": 0.9, "Hirshfeld_spin": 0.0}, {"part": "O", "count": 2, "distances_Å": {"Mo–O": 1.671}, "Hirshfeld_charge_e": -0.3, "Hirshfeld_spin": 0.03}, {"part": "Cl", "count": 2, "distances_Å": {"Mo–Cl": 2.213}, "Hirshfeld_charge_e": -0.08, "Hirshfeld_spin": 0.0}, {"part": "thf", "count": 1, "distances_Å": {"Mo–O": 3.978}, "Hirshfeld_charge_e": 0.88, "Hirshfeld_spin": 0.97}], "angles_degrees": {"Cl–Mo–Cl": [113], "Cl–Mo–O": [109, 110, 115, 130], "O–Mo–O": [40, 66, 105]}, "zero_point_energy_eV": 3.411, "atoms_Å": "Mo 0.000 0.000 0.000; O -0.387 -1.121 -1.177; O 0.855 1.181 -0.805; Cl -1.847 0.863 0.862; Cl 1.310 -0.943 1.520; C 2.140 -0.761 -4.075; C 2.984 0.257 -3.294; C 2.225 1.554 -3.520; O 0.848 1.175 -3.705; C 0.735 -0.208 -3.901; H 2.226 -1.786 -3.691; H 2.405 -0.773 -5.145; H 3.007 0.022 -2.219; H 4.020 0.324 -3.653; H 2.233 2.320 -2.729; H 2.470 2.056 -4.482; H -0.036 -0.367 -4.678; H 0.234 -0.566 -2.950"}}, {"species": "MoO2Cl2(thf)⁻", "spin": "doublet", "⟨S²⟩_in_ωB97M-V": 0.75, "starts_relaxed": {"by the learned potential": 25, "by DFT": 3}, "in_ωB97X-D3(BJ)": {"parts": [{"part": "Mo", "count": 1, "Hirshfeld_charge_e": 0.67, "Hirshfeld_spin": 0.79}, {"part": "O", "count": 1, "distances_Å": {"Mo–O": 1.697}, "Hirshfeld_charge_e": -0.45, "Hirshfeld_spin": 0.03}, {"part": "O", "count": 1, "distances_Å": {"Mo–O": 1.701}, "Hirshfeld_charge_e": -0.42, "Hirshfeld_spin": 0.03}, {"part": "Cl", "count": 2, "distances_Å": {"Mo–Cl": 2.35}, "Hirshfeld_charge_e": -0.33, "Hirshfeld_spin": 0.07}, {"part": "thf", "count": 1, "distances_Å": {"Mo–O": 5.149}, "Hirshfeld_charge_e": -0.14, "Hirshfeld_spin": 0.0}], "angles_degrees": {"Cl–Mo–Cl": [95], "Cl–Mo–O": [77, 93, 110, 111], "O–Mo–O": [39, 117, 153]}, "zero_point_energy_eV": 3.472, "atoms_Å": "Mo 0.000 0.000 0.000; O 0.785 -1.464 -0.347; O -1.696 -0.039 0.126; Cl 0.922 1.026 1.903; Cl 0.656 1.687 -1.499; C -2.684 2.679 1.838; C -1.904 3.476 0.768; C -2.753 3.289 -0.494; O -4.090 3.127 -0.020; C -3.974 2.260 1.108; H -2.905 3.306 2.717; H -2.118 1.800 2.178; H -1.852 4.544 1.036; H -0.877 3.112 0.632; H -2.739 4.151 -1.178; H -2.432 2.387 -1.046; H -4.888 2.374 1.712; H -3.891 1.213 0.766"}}], "notes_on_the_results": {"doubts": ["The singlet of MoOCl2(thf) lies too close to its triplet to be sure of its spin.", "The singlet of MoO2Cl(thf)⁻ lies too close to its triplet to be sure of its spin."]}, "run_times": ["ωB97X-D3(BJ) relaxations of a neutral species, with its vibrations, and its single points in four functionals and with spin–orbit coupling, and its ions at that structure, its Hartree–Fock orbitals and its dipole in small fields, in PySCF (18 atoms): 1,655 s on 16 vCPUs (Intel Xeon).", "search over the ions' shapes, conformers and spins, with the learned potential OrbMol-v2, 5 runs (5 to 18 atoms): 21 to 156 s each on 4 vCPUs (AMD EPYC).", "ωB97X-D3(BJ) relaxations of a cation, with its vibrations, and its single points in four functionals and with spin–orbit coupling, in PySCF (18 atoms): 2,956 s on 16 vCPUs (AMD EPYC).", "ωB97X-D3(BJ) relaxations of an anion, with its vibrations, and its single points in four functionals and with spin–orbit coupling, in PySCF (18 atoms): 1,720 s on 16 vCPUs (AMD EPYC).", "ωB97X-D3(BJ) relaxations of an anion, with its vibrations, and its single points in four functionals and with spin–orbit coupling, in PySCF, 3 runs (17 to 18 atoms): 1,363 to 4,423 s each on 8 vCPUs (AMD EPYC, Intel Xeon).", "search over shapes, conformers and spins, with the learned potential OrbMol-v2, 2 runs (17 atoms): 55 to 103 s each on 4 vCPUs (AMD EPYC).", "ωB97X-D3(BJ) relaxations of a neutral species, with its vibrations, and its single points in four functionals and with spin–orbit coupling, and its ions at that structure, its Hartree–Fock orbitals and its dipole in small fields, in PySCF, 2 runs (17 atoms): 1,936 to 4,665 s each on 8 vCPUs (AMD EPYC).", "ωB97X-D3(BJ) relaxations of a cation, with its vibrations, and its single points in four functionals and with spin–orbit coupling, in PySCF, 2 runs (17 atoms): 941 to 1,333 s each on 8 vCPUs (AMD EPYC).", "ωB97X-D3(BJ) relaxations of an anion, with a single point in ωB97M-V, in PySCF (17 atoms): 153 s on 8 vCPUs (AMD EPYC).", "ωB97X-D3(BJ) relaxations of a neutral species, with its vibrations, and its single points in four functionals and with spin–orbit coupling, and its ions at that structure, its Hartree–Fock orbitals and its dipole in small fields, in PySCF, 4 runs (1 to 13 atoms): 20 to 1,009 s each on 4 vCPUs (AMD EPYC).", "ωB97X-D3(BJ) relaxations of a cation, with its vibrations, and its single points in four functionals and with spin–orbit coupling, in PySCF, 4 runs (1 to 13 atoms): 7 to 1,059 s each on 4 vCPUs (AMD EPYC).", "ωB97X-D3(BJ) relaxations of an anion, with its vibrations, and its single points in four functionals and with spin–orbit coupling, in PySCF, 3 runs (1 to 5 atoms): 10 to 592 s each on 4 vCPUs (AMD EPYC).", "ωB97X-D3(BJ) relaxations of an anion, in PySCF (13 atoms): 40 s on 4 vCPUs (Intel Xeon)."]}